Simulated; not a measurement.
{"formula": "CrBr3", "space_group": "R-3", "property": "relaxed structure and formation energy", "method": {"name": "r²SCAN+U+rVV10 (U = 1 eV on Cr)", "program": "dft", "known_error": "On oxides and halides with a U in our tests, it missed measured formation enthalpies by 0.03 eV per atom and volumes by 2% on average. Its competing phases and elements may have used any of our builds. Put on one zero, their energies agreed within 0.13 meV per atom in nine of ten, but about one magnetic run in fifty ended in another state."}, "notes": ["The hull is built from a list of measured and predicted phases of these elements, in the same method. Most of those were relaxed by a learned potential and then loosely by DFT, which in a few left the potential's cell as it was.", "The energies of the metals with a U, and of O₂, F₂ and Cl₂, each have a shift that is fitted to measured formation enthalpies.", "The formation energy is relative to Cr's fitted energy and solid Br₂.", "In our tests on five chlorides and bromides, the gap in r²SCAN with a U was up to 1.5 eV too narrow.", "r²SCAN+U+rVV10 can choose the wrong magnetic order, or give one to a crystal that really has none."], "structure": {"cell": {"a": 6.34, "c": 18.343}, "sites": [["Cr", "6c", 0, 0, 0.1664], ["Br", "18f", -0.0184, 0.3159, 0.0883]], "relaxed_in": "r²SCAN+U+rVV10 (U = 1 eV on Cr)", "before_relaxation": {"source": "a measured one from the Crystallography Open Database", "space_group": "R-3", "cell": {"a": 6.26, "c": 18.2}, "sites": [["Cr", "6c", 0, 0, 0.1667], ["Br", "18f", 0, 0.3333, 0.0887]]}}, "values": {"formation_energy_eV_per_atom": -0.996, "energy_above_hull_meV_per_atom": 0, "band_gap_eV": 2.09, "gap_is_direct": false, "least_direct_gap_eV": 2.12, "density_g_per_cm3": 4.55, "volume_Å3_per_atom": 26.61, "magnetic_order": "ferromagnetic", "kind_of_order_is_decided_in_this_method": true, "net_moment_μB_per_formula_unit": 3.0, "dimensions_of_bonding": 2, "is_polar": false, "nearest_neighbours_Å": {"Cr–Br": 2.51}, "neighbours": {"Cr": "6 Br at 2.51 Å [CrBr₆ octahedron, angles 86 to 93°]", "Br": "2 Cr at 2.51 Å (94° apart)"}, "shortest_distances_of_other_pairs_Å": {"Cr–Cr": 3.66}, "lowest_mixture_of_other_formulas": [{"formula": "CrBr4", "space_group": "P2/m", "share_of_atoms": 0.625, "formation_energy_eV_per_atom": -0.66, "structure_is_by_analogy": true}, {"formula": "CrBr2", "space_group": "C2/m", "share_of_atoms": 0.375, "formation_energy_eV_per_atom": -0.964, "structure_is_from": "the Materials Project"}], "energy_above_that_mixture_meV_per_atom": -222}, "measured": ["Measured at an unlisted temperature: a = 6.260 Å and c = 18.200 Å (Kongelige Norske Videnskapers Selskab, Forhandlinger 5, 42, 1932; COD 1010151). Cells that old were often given in kX units, and so may be 0.2% too short. The relaxed volume is 3.4% larger. In the measured cell, the relaxed fractional coordinates put every atom within 0.12 Å of its measured place.", "The measured magnetic order is ferromagnetic, at 6 K, by neutron diffraction, on a powder (Lis et al., Materials, 2023).", "The measured net moment is 3 μB per formula unit, by SQUID magnetometry, on single crystals (Wang et al., Nature Communications, 2021).", "The measured ordered moment of its Cr atoms is 2.74 μB, extrapolated to 0 K, by neutron diffraction, on a powder (Kozlenko et al., npj Quantum Materials, 2021).", "The measured Curie temperature is about 32 K, by SQUID magnetometry, on single crystals (Wang et al., Nature Communications, 2021).", "The measured direction of the moments is along c, at 6 K, by neutron diffraction, on a powder (Lis et al., Materials, 2023).", "The measured Weiss temperature is 49.7 K, along c, from the magnetic susceptibility, on a single crystal (Yu et al., Frontiers of Physics, 2019).", "The measured magnetocrystalline anisotropy constant is 0.086 MJ/m³, at 5 K, by SQUID magnetometry, on a single crystal (Richter et al., Physical Review Materials, 2018).", "A real order can be non-collinear, or repeat over a longer distance than any of the few arrangements that are calculated.", "A measured moment includes the orbital part, which a calculation without spin–orbit coupling leaves out.", "An ordered moment that is measured by neutrons includes the orbital part, and in an antiferromagnet is lowered by zero-point fluctuations of the spins, while a calculated one is the spin within a sphere.", "Measured: density 4.68 g/cm³.", "Measured: density 4.63 g/cm³.", "Measured: formation enthalpy -433 kJ/mol (298 K).", "Measured: optical gap 1.68 eV (4.2 K, optical absorption).", "Measured: optical gap 1.48 eV (1.6 K, photoluminescence).", "Measured: saturation moment per atom 0.75 μB.", "Measured: saturation moment per atom 0.75 μB (BiI3 type, saturation magnetization, easy axis c).", "Measured: saturation moment per atom 0.7725 μB (SQUID magnetometry).", "Measured: volume 25.74 Å³/atom (diffraction)."], "notes_on_the_results": {"notes": ["DFT reaches this structure both by itself and after a learned potential has taken the relaxation's first steps. No distortion of lower symmetry was looked for, except any that an order of spins or orbitals brings, so the crystal may be unstable against one.", "Through its 6 Br, Cr shares edges with 3 Cr.", "The strongest bonds, judged by their lengths, form layers, and the shortest contact between those is Br–Br at 3.84 Å.", "Another structure of this formula, one built by analogy with a form of CrI₃, in space group P3_112, lies 1 meV per atom above the crystal, which counts as a tie, and has nearly the same volume.", "The relaxed crystal is itself among the listed phases, one from the Materials Project, and the Materials Project or the COD lists a sample in its space group.", "Occupations of the d shells' natural orbitals, out of 1 for each spin, with U = 1 eV on Cr: Cr, majority 0.99 × 3, 0.43 × 2 and minority 0.26 × 2, 0.07 × 3.", "The band gap is indirect, from a point near k = (0.35, 0.15, 0.82) to a point near k = (0.2, 0.28, 1.07). At their nearest, the two edges' k-points lie 0.18 Å⁻¹ apart. Both edges of the gap belong to the majority spin. The least direct gap within one spin lies at a point near k = (0.3, 0.2, 1). Here k is in the reciprocal axes of the conventional cell."]}, "run_times": {"relaxation_and_ground_state": ["r²SCAN+U+rVV10 single point, 8 runs: from 4 s (8 atoms, 50 k-points, light settings) to 10 s (8 atoms, 50 k-points, spin-polarised) on 4 vCPUs (AMD EPYC), summing to 63 s.", "r²SCAN+U+rVV10 single point, 5 runs (spin-polarised, light settings): from 6 s (16 atoms, 32 k-points) to 13 s (32 atoms, 16 k-points) on 16 vCPUs (AMD EPYC), summing to 43 s.", "r²SCAN+U+rVV10 relaxation, 5 runs (spin-polarised): from 6 s (8 atoms, 50 k-points, 2 steps) to 10 s (16 atoms, 100 k-points, 2 steps) on 16 vCPUs (AMD EPYC), summing to 37 s.", "r²SCAN+U+rVV10 single point with band energies, 3 runs (8 atoms, 200 k-points, spin-polarised): from 8 s (bands at 49 k-points) to 9 s (bands at 69 k-points) on 16 vCPUs (AMD EPYC), summing to 25 s.", "Together these used 32 vCPU-minutes."]}}